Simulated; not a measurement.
{"formula": "MoCo5Ga4", "space_group": "P4/mmm", "property": "Bader charges", "method": {"name": "r²SCAN, with Bader's analysis of the density", "program": "our DFT code", "known_error": "In our tests on over 100 crystals, our DFT code's and VASP's mean charges of an element differed by 0.01 e in the median, and by about 0.3 e at most, in perchlorates, where our DFT code's match a calculation with all the electrons."}, "notes": ["Sites are numbered by element in the order of the structure's list, and are given only where an element's atoms differ by 0.05 e or more.", "A range is over the atoms of one site, which the magnetic order or its distortion makes unlike.", "A Bader charge is not an oxidation state: in a salt it's usually smaller, and in an alloy it also counts how the atoms share the space.", "Our own script averages the atoms' charges, and gives any maximum of the density on a bond between two like atoms of a non-metal or metalloid to those atoms.", "Electrons between the atoms, as in an electride, count as an atom's unless the density has a maximum there.", "The remaining notes are on the crystal's structure and ground state.", "r²SCAN puts the magnetic metals Cr, Fe and Co too low in energy beside many of their compounds, so one that has been made can seem unstable, most of all where that element is among its competing phases.", "r²SCAN can give a metal moments that are too large, or that the real one lacks, and can choose the wrong order."], "structure": {"cell": {"a": 2.806, "c": 15.274}, "sites": [["Mo", "1a", 0, 0, 0], ["Co", "1d", 0.5, 0.5, 0.5], ["Co", "2h", 0.5, 0.5, 0.1112], ["Co", "2h", 0.5, 0.5, 0.3077], ["Ga", "2g", 0, 0, 0.2104], ["Ga", "2g", 0, 0, 0.4036]], "relaxed_in": "r²SCAN", "starting_structure": "a calculated one from the Alexandria database"}, "values": {"mean_charges_e": {"Mo": 0.45, "Co": -0.32, "Ga": 0.29}, "charges_of_unlike_sites_e": {"Co1": {"from": -0.36, "to": -0.29}, "Co2": -0.32, "Co3": {"from": -0.36, "to": -0.31}, "Ga1": 0.26, "Ga2": 0.33}, "mean_basin_volumes_Å3": {"Mo": 14.3, "Co": 12.0, "Ga": 11.5}}, "ground_state": {"method": "r²SCAN", "program": "our DFT code", "energy_above_hull_meV_per_atom": 30, "magnetic_order": "ferrimagnetic"}, "run_times": {"this_property": ["Our DFT code, r²SCAN single point with Bader charges (20 atoms, 392 k-points, spin-polarised): 2.0 min on 16 vCPUs (AMD EPYC)."]}}